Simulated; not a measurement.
{"formula": "KCuF3", "space_group": "I4/mcm", "property": "the electronic and static permittivities, Born charges and optical vibrations at Γ", "method": {"name": "the dielectric response, starting from the crystal as relaxed in r²SCAN", "program": "our DFT code", "run_in": "r²SCAN, with HSE06's ε∞", "as_run": ["Our DFT code calculated the vibrations at Γ and the Born charges in r²SCAN, from the forces and the Berry phases with atoms moved, for the relaxed crystal, in its magnetic order. Perturbation theory here doesn't take that functional with spin, so the electronic permittivity is HSE06's, on the same structure. In our tests HSE06's electronic permittivity was 5% below the measured one in MnO, and 7 to 25% below PBEsol+U's in four oxides."], "by_quantity": ["birefringence: HSE06, on the structure from r²SCAN, of the electrons alone, at long wavelengths; in size", "electronic permittivity: HSE06, on the structure from r²SCAN", "refractive index: HSE06, on the structure from r²SCAN, of the electrons alone, at long wavelengths"], "in_general": "Perturbation theory gives the electronic permittivity and, except in most magnets, the Born charges. Where it can't take the ground state's functional, another stands in. Harmonic vibrations give the ions' part. Against measurements, r²SCAN's electronic permittivity was typically 5% off (HSE06's 2%), at worst 31% high or 66% low, and the top frequency 3%. Across 120 crystals, r²SCAN's static permittivity was typically 4% off below 20, and 21% above. Our DFT code gives the electrons' response and force constants. A repeat uses VASP. Our own scripts take slopes where runs give only forces or Berry phases, impose symmetry and sum rules, find the modes, and apply Gonze and Lee's formulas."}, "notes": ["Our DFT code calculated the vibrations at Γ and the Born charges in r²SCAN, from the forces and the Berry phases with atoms moved, for the relaxed crystal, in its magnetic order. Perturbation theory here doesn't take that functional with spin, so the electronic permittivity is HSE06's, on the same structure. In our tests HSE06's electronic permittivity was 5% below the measured one in MnO, and 7 to 25% below PBEsol+U's in four oxides."], "structure": {"cell": {"a": 5.828, "c": 7.812}, "sites": [["K", "4a", 0, 0, 0.25], ["Cu", "4d", 0, 0.5, 0], ["F", "4b", 0, 0.5, 0.25], ["F", "8h", 0.2287, 0.7287, 0]], "relaxed_in": "r²SCAN", "starting_structure": "a measured one from the Crystallography Open Database"}, "values": {"electronic_permittivity": "2.34 (in HSE06, on the structure from r²SCAN)", "static_permittivity": 6.6, "refractive_index": "1.53 (in HSE06, on the structure from r²SCAN)", "birefringence": "0.023 (in HSE06, on the structure from r²SCAN)", "lowest_optical_vibration_at_Γ_in_cm⁻¹": "56 (in r²SCAN)", "highest_vibration_at_Γ_without_the_longitudinal_shift_in_cm⁻¹": "496 (in r²SCAN)", "highest_vibration_at_Γ_with_the_longitudinal_shift_in_cm⁻¹": 565}, "notes_on_the_results": {"notes": ["Electronic permittivity ε∞, with the ions held: 2.32 in the plane of a and b and 2.39 along c, with a mean of 2.34. Well below the gap and above the vibrations, the mean gives a refractive index of 1.530, and the birefringence is 0.023, with the higher index for a field along c.", "Born charges in e, as means over directions: K +1.20, Cu +2.11 (principal values +1.60, +2.29 and +2.44), F1 −1.08 (principal values −1.86, −0.69 and −0.69), F2 −1.11 (principal values −1.71, −0.83 and −0.81).", "Static permittivity, with the ions free and the cell held: 6.82 in the plane of a and b and 6.26 along c, with a mean of 6.63. Of the 4.29 that the ions add to the mean, 1.58 comes from the vibration at 126 cm⁻¹ (kinetic energy 73% K, 15% F and 12% Cu), 0.73 from that at 199 cm⁻¹ (55% Cu and 45% F) and 0.59 from that at 129 cm⁻¹ (75% K and 15% Cu). The polar vibrations' mean frequency, weighted by what each adds and taken over inverse squares, is 158 cm⁻¹.", "Optical vibrations at Γ, without the longitudinal shift, run from 56 to 496 cm⁻¹, and number 27. The lowest one's kinetic energy is 99% F, and the highest one's 100% F. With the field that a long polar wave brings, the highest frequency in any direction is 565 cm⁻¹, and that vibration's kinetic energy is 78% F and 21% Cu.", "For comparison, the crystal was relaxed again and calculated wholly in PBEsol, with a U of 7 eV on Cu. Its volume there is 1.0% larger. That gives a mean electronic permittivity of 2.64 and a static one of 8.57, with the lowest vibration at 2i cm⁻¹."]}, "run_times": {"this_calculation": ["Our DFT code, r²SCAN finite-difference Γ-point phonons with their ground state (20 atoms, 96 k-points, spin-polarised): 15 min on 16 vCPUs (Intel Xeon).", "Our DFT code, r²SCAN single point with Berry-phase polarisation, 10 runs (20 atoms, 245 k-points, spin-polarised): 71 s to 3.6 min each on 16 vCPUs, summing to 21 min.", "Our DFT code, HSE06 single point (20 atoms, 36 k-points, spin-polarised): 76 s on 16 vCPUs (Intel Xeon).", "Our DFT code, HSE06 DFPT permittivity and Born charges with their ground state (20 atoms, 36 k-points, spin-polarised): 13 min on 32 vCPUs (Intel Xeon).", "Our DFT code, PBEsol+U single point, 5 runs (20 atoms, spin-polarised): from 7 s (36 k-points, light settings) to 19 s (150 k-points) on 4 vCPUs (AMD EPYC), summing to 53 s.", "Our DFT code, PBEsol+U search for the lowest filling of the orbitals, 2 runs (20 atoms, 8 k-points, spin-polarised, light settings): 4 to 9 s each on 4 vCPUs (AMD EPYC).", "Our DFT code, PBEsol+U relaxation (20 atoms, 36 k-points, spin-polarised, 6 steps): 24 s on 4 vCPUs (Intel Xeon).", "Our DFT code, PBEsol+U single point with band energies, 2 runs (20 atoms, 150 k-points, spin-polarised): 17 s (bands at 45 k-points) and 26 s (bands at 17 k-points) on 16 vCPUs (Intel Xeon).", "Our DFT code, PBEsol+U DFPT Γ-point phonons, permittivity and Born charges with their ground state (20 atoms, 64 k-points, 64-point k-mesh for the field's response in a reduced basis, spin-polarised): 14 min on 16 vCPUs (Intel Xeon).", "Together these used 21 vCPU-hours."]}}